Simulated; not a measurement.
{"formula": "CsAgAcBr5", "space_group": "C2/c", "property": "Bader charges", "method": {"name": "r²SCAN+rVV10, with Bader's analysis of the density", "program": "our DFT code", "known_error": "In our tests on over 100 crystals, our DFT code's and VASP's mean charges of an element differed by 0.01 e in the median, and by about 0.3 e at most, in perchlorates, where our DFT code's match a calculation with all the electrons."}, "notes": ["Sites are numbered by element in the order of the structure's list, and are given only where an element's atoms differ by 0.05 e or more.", "A Bader charge is not an oxidation state: in a salt it's usually smaller, and in an alloy it also counts how the atoms share the space.", "Our own script averages the atoms' charges, and gives any maximum of the density on a bond between two like atoms of a non-metal or metalloid to those atoms.", "The values leave out spin–orbit coupling.", "The remaining notes are on the crystal's structure and ground state.", "r²SCAN+rVV10 puts Cu's and Ag's filled d levels too high, so such a compound's gap is typically 1 to 2 eV too narrow, and can close."], "structure": {"cell": {"a": 9.436, "b": 13.119, "c": 10.841, "beta": 108.14}, "sites": [["Cs", "4e", 0, 0.3693, 0.25], ["Ag", "4e", 0, 0.6766, 0.25], ["Ac", "4a", 0, 0, 0], ["Br", "4e", 0, 0.1002, 0.25], ["Br", "8f", 0.1246, 0.2041, 0.6104], ["Br", "8f", 0.1834, 0.4241, 0.9583]], "relaxed_in": "r²SCAN+rVV10", "starting_structure": "a calculated one from the Alexandria database"}, "values": {"mean_charges_e": {"Cs": 0.86, "Ag": 0.5, "Ac": 2.17, "Br": -0.71}, "charges_of_unlike_sites_e": {"Br1": -0.74, "Br2": -0.69, "Br3": -0.7}, "mean_basin_volumes_Å3": {"Cs": 40.1, "Ag": 25.3, "Ac": 25.7, "Br": 43.6}}, "ground_state": {"method": "r²SCAN+rVV10", "program": "our DFT code", "energy_above_hull_meV_per_atom": 112, "magnetic_order": "none"}, "notes_on_the_results": {"notes": ["The basins leave out 3% of the cell, where the density is under 0.001 electrons per bohr³."]}, "run_times": {"this_property": ["Our DFT code, r²SCAN+rVV10 single point with Bader charges (16 atoms, 63 k-points): 19 s on 16 vCPUs (Intel Xeon)."]}}